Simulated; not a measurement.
{"material": "monolayer α-In₂Se₃ (octahedral In down) on Zn(0001)", "family": "contacts to monolayer semiconductors", "design": {"channel": "octa-down-In2Se3", "contact": "Zn", "face": null}, "system": "monolayer α-In₂Se₃ (octahedral In down) on Zn(0001)", "channel": "α-In₂Se₃ (octahedral In down)", "contact": "Zn", "contact_structure": "hcp", "contact_face": "(0001)", "method": "One unstrained sheet on a slab of the contact, relaxed in r²SCAN+rVV10 by our DFT code, with 0.1 eV of Gaussian smearing, from a structure that the learned potential PET-MAD had chosen and relaxed. The free sheet's HSE06 band edges, with spin–orbit shifts from r²SCAN in VASP, are placed by the electrostatic potential at the sheet's innermost atoms. The values are the cells' weighted mean.", "check_against_measurements": {"summary": "Against published spectra of 18 monolayers on clean conductors (such as those of Bruix et al.), hole barriers were 0.20 eV off (root mean square, and 0.64 at worst), and the change from one channel to another 0.13 eV off, while three monolayer transistors' electron barriers (Xing et al. and Liu et al.) were 0.16 to 0.63 eV under the calculated ones. The change from one contact to another is much less sure: in those spectra it was 0.23 eV off, no better than predicting no change (0.20), and in devices, mostly of thicker flakes that were calculated as one sheet, it was 0.34 eV off against 0.42, a gain that rests on one laboratory's series, with only 5 of 14 large calculated changes measured at half their size or more. One more measured contact gave no result, as its relaxation didn't settle. A later comparison, with one spectrum each of MoSSe, WSSe, PtTe₂, phosphorene, arsenene and PbI₂ (such as that of Sakano et al.), was worse: their hole barriers were 0.38 eV off (0.73 for phosphorene), and a change of channel 0.41 eV, against 0.73 for predicting none. Beyond those, only the dichalcogenides of Mo and W, PtSe₂, InSe and GaSe were compared. The other properties, the metallic compounds and most of the other contacts weren't.", "properties": {"electron barrier": {"bar": "missed, with an error of 0.23 eV in a change of contact in spectra, against 0.20 for predicting no change, though it met the bar in devices and, over all the spectra, for a change of channel", "least_change_taken_as_resolved": "0.45 eV"}, "hole barrier": {"bar": "missed, with an error of 0.23 eV in a change of contact in spectra, against 0.20 for predicting no change, though it met the bar in devices and, over all the spectra, for a change of channel", "least_change_taken_as_resolved": "0.45 eV"}}, "failed": {"a barrier's change between two contacts, against spectra": "an error in a change of 0.23 eV, against a bar of 0.40 and 0.20 for predicting no change, though it beat that against devices"}}, "limits": "This is an ideal, clean and static contact to an undoped sheet, unlike a metal that is evaporated straight onto one. The free sheet's edges are moved rigidly, which leaves out the contact's screening of the gap and the mixing of their states. Barriers read from transistors can be far lower. Only pure Fe, Co and Ni have spin, and no charge density wave is looked for, though a contact's free top layer can relax into one. The sheet can shift one thin slab's work function by up to about 0.3 eV.", "notes": ["its edges are moved with the potential at its middle, so once carriers enter a band that lies on one side, the barriers can be off by about 0.3 eV"], "caution": "Some of these results are doubtful; see the notes after them.", "definitions": "The electron barrier is the sheet's conduction edge less the Fermi level, and the hole barrier the Fermi level less its valence edge. The spacing is between the two facing planes of atoms. The work of separation parts the two without letting either relax.", "free_sheet": {"structure": "α", "lattice_A": [4.028, 4.028], "ionisation_energy_eV": 6.893, "electron_affinity_eV": 5.355}, "values": {"electron_barrier_eV": -0.531, "hole_barrier_eV": 2.069, "work_function_of_slab_underside_eV": 4.375, "vacuum_level_change_on_adding_sheet_eV": -0.571, "rigid_work_of_separation_J_per_m2": 0.55, "spacing_between_outer_planes_A": 2.932}, "cells": [{"contact_thickness": "4 planes", "contact_strains": [0.0097, 0.0097], "area_A2": 42.15, "weight": 0.5, "values": {"electron_barrier_eV": -0.522, "hole_barrier_eV": 2.06, "work_function_of_slab_underside_eV": 4.424, "vacuum_level_change_on_adding_sheet_eV": -0.631, "rigid_work_of_separation_J_per_m2": 0.532, "spacing_between_outer_planes_A": 2.912}, "largest_force_eV_per_A": 0.017, "structure_from_learned_potential": {"cell_A": [[0.0, 6.976, 0.0], [-6.042, -3.488, 0.0], [0.0, 0.0, 31.059]], "symbols": ["Se", "In", "Se", "In", "Se", "Se", "In", "Se", "In", "Se", "Se", "In", "Se", "In", "Se", "Zn", "Zn", "Zn", "Zn", "Zn", "Zn", "Zn", "Zn", "Zn", "Zn", "Zn", "Zn", "Zn", "Zn", "Zn", "Zn", "Zn", "Zn", "Zn", "Zn", "Zn", "Zn", "Zn", "Zn", "Zn", "Zn", "Zn", "Zn"], "positions_A": [[-5.102, 4.461, 24.056], [-5.111, 6.783, 22.824], [-5.117, 6.804, 20.284], [-3.11, 5.602, 18.707], [-5.099, 4.469, 17.265], [-1.078, 4.452, 24.059], [-1.076, 6.781, 22.842], [-1.08, 6.783, 20.305], [0.918, 5.65, 18.632], [-1.111, 4.468, 17.288], [-3.096, 7.942, 24.055], [-3.094, 10.269, 22.831], [-3.091, 10.251, 20.292], [-1.062, 9.094, 18.649], [-3.082, 7.919, 17.304], [-0.026, 0.003, 14.235], [-0.862, 2.487, 14.131], [-2.596, 0.528, 14.666], [-4.263, -1.472, 14.23], [-1.702, 4.976, 14.612], [-3.436, 3.0, 14.16], [-5.172, 1.002, 14.145], [-1.438, -0.498, 11.783], [-2.302, 1.993, 11.783], [-4.028, 0.0, 11.783], [-5.754, -1.993, 11.783], [-3.165, 4.485, 11.783], [-4.891, 2.492, 11.783], [-0.575, 3.986, 11.783], [0.0, 0.0, 9.409], [-0.863, 2.492, 9.409], [-2.589, 0.498, 9.409], [-4.316, -1.495, 9.409], [-1.726, 4.983, 9.409], [-3.452, 2.99, 9.409], [-5.179, 0.997, 9.409], [-1.438, -0.498, 7.0], [-2.302, 1.993, 7.0], [-4.028, 0.0, 7.0], [-5.754, -1.993, 7.0], [-3.165, 4.485, 7.0], [-4.891, 2.492, 7.0], [-0.575, 3.986, 7.0]]}, "structure_after_dft": {"cell_A": [[0.0, 6.976, 0.0], [-6.042, -3.488, 0.0], [0.0, 0.0, 31.059]], "symbols": ["Se", "In", "Se", "In", "Se", "Se", "In", "Se", "In", "Se", "Se", "In", "Se", "In", "Se", "Zn", "Zn", "Zn", "Zn", "Zn", "Zn", "Zn", "Zn", "Zn", "Zn", "Zn", "Zn", "Zn", "Zn", "Zn", "Zn", "Zn", "Zn", "Zn", "Zn", "Zn", "Zn", "Zn", "Zn", "Zn", "Zn", "Zn", "Zn"], "positions_A": [[-5.106, 4.461, 23.934], [-5.109, 6.784, 22.701], [-5.124, 6.802, 20.168], [-3.11, 5.613, 18.575], [-5.111, 4.475, 17.139], [-1.08, 4.452, 23.936], [-1.079, 6.782, 22.718], [-1.087, 6.785, 20.191], [0.913, 5.643, 18.507], [-1.118, 4.469, 17.15], [-3.1, 7.945, 23.937], [-3.094, 10.268, 22.708], [-3.104, 10.259, 20.176], [-1.078, 9.103, 18.533], [-3.083, 7.926, 17.163], [-0.011, -0.001, 14.204], [-0.864, 2.483, 14.108], [-2.595, 0.51, 14.492], [-4.3, -1.487, 14.2], [-1.715, 4.975, 14.432], [-3.448, 2.999, 14.117], [-5.173, 0.995, 14.118], [-1.438, -0.498, 11.833], [-2.302, 1.993, 11.833], [-4.028, 0.0, 11.833], [-5.754, -1.993, 11.833], [-3.165, 4.485, 11.833], [-4.891, 2.492, 11.833], [-0.575, 3.986, 11.833], [0.0, 0.0, 9.522], [-0.863, 2.492, 9.522], [-2.589, 0.498, 9.522], [-4.316, -1.495, 9.522], [-1.726, 4.983, 9.522], [-3.452, 2.99, 9.522], [-5.179, 0.997, 9.522], [-1.438, -0.498, 7.181], [-2.302, 1.993, 7.181], [-4.028, 0.0, 7.181], [-5.754, -1.993, 7.181], [-3.165, 4.485, 7.181], [-4.891, 2.492, 7.181], [-0.575, 3.986, 7.181]]}}, {"contact_thickness": "5 planes", "contact_strains": [0.0097, 0.0097], "area_A2": 42.15, "weight": 0.5, "values": {"electron_barrier_eV": -0.54, "hole_barrier_eV": 2.078, "work_function_of_slab_underside_eV": 4.326, "vacuum_level_change_on_adding_sheet_eV": -0.511, "rigid_work_of_separation_J_per_m2": 0.568, "spacing_between_outer_planes_A": 2.952}, "largest_force_eV_per_A": 0.017, "structure_from_learned_potential": {"cell_A": [[0.0, 6.976, 0.0], [-6.042, -3.488, 0.0], [0.0, 0.0, 33.386]], "symbols": ["Se", "In", "Se", "In", "Se", "Se", "In", "Se", "In", "Se", "Se", "In", "Se", "In", "Se", "Zn", "Zn", "Zn", "Zn", "Zn", "Zn", "Zn", "Zn", "Zn", "Zn", "Zn", "Zn", "Zn", "Zn", "Zn", "Zn", "Zn", "Zn", "Zn", "Zn", "Zn", "Zn", "Zn", "Zn", "Zn", "Zn", "Zn", "Zn", "Zn", "Zn", "Zn", "Zn", "Zn", "Zn", "Zn"], "positions_A": [[-8.521, 1.719, 26.383], [-8.515, 4.045, 25.158], [-8.521, 4.044, 22.617], [-6.505, 2.873, 20.986], [-8.51, 1.716, 19.613], [-4.481, 1.725, 26.386], [-4.488, 4.045, 25.146], [-4.496, 4.057, 22.602], [-2.48, 2.879, 20.999], [-4.501, 1.718, 19.592], [-6.497, 5.2, 26.386], [-6.499, 7.532, 25.175], [-6.508, 7.537, 22.637], [-4.51, 6.394, 20.976], [-6.523, 5.22, 19.604], [-0.009, -0.029, 16.462], [-0.857, 2.474, 16.932], [-2.589, 0.498, 16.47], [-4.338, -1.48, 16.466], [-1.75, 4.994, 16.98], [-3.415, 3.009, 16.475], [-5.18, 1.009, 16.846], [-1.438, -0.498, 14.113], [-2.302, 1.993, 14.113], [-4.028, 0.0, 14.113], [-5.754, -1.993, 14.113], [-3.165, 4.485, 14.113], [-4.891, 2.492, 14.113], [-0.575, 3.986, 14.113], [0.0, 0.0, 11.745], [-0.863, 2.492, 11.745], [-2.589, 0.498, 11.745], [-4.316, -1.495, 11.745], [-1.726, 4.983, 11.745], [-3.452, 2.99, 11.745], [-5.179, 0.997, 11.745], [-1.438, -0.498, 9.402], [-2.302, 1.993, 9.402], [-4.028, 0.0, 9.402], [-5.754, -1.993, 9.402], [-3.165, 4.485, 9.402], [-4.891, 2.492, 9.402], [-0.575, 3.986, 9.402], [0.0, 0.0, 7.0], [-0.863, 2.492, 7.0], [-2.589, 0.498, 7.0], [-4.316, -1.495, 7.0], [-1.726, 4.983, 7.0], [-3.452, 2.99, 7.0], [-5.179, 0.997, 7.0]]}, "structure_after_dft": {"cell_A": [[0.0, 6.976, 0.0], [-6.042, -3.488, 0.0], [0.0, 0.0, 33.386]], "symbols": ["Se", "In", "Se", "In", "Se", "Se", "In", "Se", "In", "Se", "Se", "In", "Se", "In", "Se", "Zn", "Zn", "Zn", "Zn", "Zn", "Zn", "Zn", "Zn", "Zn", "Zn", "Zn", "Zn", "Zn", "Zn", "Zn", "Zn", "Zn", "Zn", "Zn", "Zn", "Zn", "Zn", "Zn", "Zn", "Zn", "Zn", "Zn", "Zn", "Zn", "Zn", "Zn", "Zn", "Zn", "Zn", "Zn"], "positions_A": [[-8.522, 1.72, 26.337], [-8.515, 4.045, 25.107], [-8.524, 4.045, 22.575], [-6.507, 2.876, 20.936], [-8.508, 1.721, 19.558], [-4.484, 1.726, 26.336], [-4.487, 4.045, 25.096], [-4.498, 4.057, 22.56], [-2.482, 2.882, 20.943], [-4.505, 1.717, 19.542], [-6.498, 5.202, 26.337], [-6.5, 7.533, 25.122], [-6.514, 7.538, 22.595], [-4.511, 6.393, 20.931], [-6.526, 5.226, 19.552], [-0.002, -0.025, 16.41], [-0.845, 2.472, 16.867], [-2.58, 0.5, 16.405], [-4.326, -1.482, 16.406], [-1.746, 4.989, 16.904], [-3.417, 3.002, 16.424], [-5.169, 1.011, 16.773], [-1.438, -0.498, 14.074], [-2.302, 1.993, 14.074], [-4.028, 0.0, 14.074], [-5.754, -1.993, 14.074], [-3.165, 4.485, 14.074], [-4.891, 2.492, 14.074], [-0.575, 3.986, 14.074], [0.0, 0.0, 11.762], [-0.863, 2.492, 11.762], [-2.589, 0.498, 11.762], [-4.316, -1.495, 11.762], [-1.726, 4.983, 11.762], [-3.452, 2.99, 11.762], [-5.179, 0.997, 11.762], [-1.438, -0.498, 9.479], [-2.302, 1.993, 9.479], [-4.028, 0.0, 9.479], [-5.754, -1.993, 9.479], [-3.165, 4.485, 9.479], [-4.891, 2.492, 9.479], [-0.575, 3.986, 9.479], [0.0, 0.0, 7.109], [-0.863, 2.492, 7.109], [-2.589, 0.498, 7.109], [-4.316, -1.495, 7.109], [-1.726, 4.983, 7.109], [-3.452, 2.99, 7.109], [-5.179, 0.997, 7.109]]}}], "notes_on_the_results": {"known_limit": "For monolayer α-In₂Se₃ (octahedral In down) on Zn(0001), the barriers depend on where in the sheet its HSE06 edges are lined up. If r²SCAN+rVV10's potential is read at the face that is away from the contact, in place of the innermost atoms, the electron barrier is about 0.30 eV higher, and the hole barrier as much lower, which is 20% of the sheet's gap. Which reading is the better is untested here, so that is an uncertainty, and not a correction. Both come from the same runs of our DFT code, and differ because the contact doesn't shift the potential evenly through the sheet.", "notes": ["the sheet is polar, so its ionisation energy and affinity are those of the side that faces the contact; on the free sheet's far side the vacuum level differs from that side's by −1.36 eV, in r²SCAN", "in the slab's own method the sheet's conduction edge lies at −0.66 eV from the Fermi level, so with 0.1 eV of smearing electrons enter that band and hold the Fermi level there; the electron barrier uses HSE06's edge with its spin–orbit shift, which lies at +0.13 eV from that one"]}, "run_times": ["starting structure from the learned potential PET-MAD, 2 runs (43 to 50 atoms): 25 to 29 s each on 16 vCPUs (AMD EPYC, Intel Xeon).", "r²SCAN+rVV10 relaxation in our DFT code, 2 runs (43 to 50 atoms): 151 to 213 s each on 16 vCPUs (AMD EPYC).", "r²SCAN+rVV10 single point in our DFT code, 2 runs (43 to 50 atoms): 140 to 218 s each on 16 vCPUs (AMD EPYC).", "r²SCAN+rVV10 single points on the whole and its two parts in our DFT code, 2 runs (43 to 50 atoms): 185 to 194 s each on 16 vCPUs (AMD EPYC, Intel Xeon)."]}